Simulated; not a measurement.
{"formula": "BiSbSe3", "space_group": "Pnma", "property": "point defect", "of": {"defect": "Ni on Sb's site"}, "method": {"name": "r²SCAN+rVV10 supercell at one k-point, searched from several starting structures in PBEsol, corrected for its size, and set against HSE06's band edges", "program": "VASP 6.6.1, with our DFT code for the band edges and the permittivity, and pydefect 0.10.1 for the correction", "known_error": "Twenty-nine levels of Ti to Cu, nearly all in tetrahedral semiconductors, were 0.2 eV from measured ones on average, but both in gaps of over 3.5 eV were 0.8 too high; formation energies were 0.5 eV off for Schottky and Frenkel pairs, nearly all in halides, and a like calculation of neutral oxygen vacancies was 0.8 eV off."}, "notes": ["Charges from +1 to −3 were calculated, in a supercell of 60 atoms whose images lie 11.6 Å apart. There, at one mean-value k-point, away from Γ, VASP relaxed 28 defect structures with PBEsol, and then, with r²SCAN+rVV10, the best at each charge that the defect held. A relaxation stops, often at its first step in the second functional, once it is predicted to gain under 4 meV more in the first or 8 meV in the second, and that gain is counted. One that runs out of steps may have up to 50 meV left. The size correction (after Kumagai and Oba) uses a static permittivity of 16 to 128 by axis.", "Where Ni has a partly filled d or f shell, its levels are less sure, since r²SCAN misplaces such a shell.", "The remaining notes are on the crystal's structure and ground state.", "The ground state's band edges weren't searched for again with spin–orbit coupling, so its gap with that may be too wide. The ground state's two gaps alone don't show whether spin–orbit coupling has inverted the bands.", "Without spin–orbit coupling, the gap in r²SCAN+rVV10 of a compound of Pb, Bi or Po can be far wider than the real one, as it is in PbTe and Bi₂Te₃.", "With spin–orbit coupling a gap in r²SCAN+rVV10 is usually too narrow, unless the bands are inverted, so it needn't be nearer the real one than the gap without."], "caution": "Some of these results are doubtful; see the notes after them.", "values": {"host_band_gap_eV": 1.34, "stable_charges": [1, 0, -1], "transition_levels": [{"charges": "+1/0", "above_valence_band_eV": 0.23, "below_conduction_band_eV": 1.1}, {"charges": "0/-1", "above_valence_band_eV": 0.31, "below_conduction_band_eV": 1.03}], "formation_energy_with_fermi_level_at_valence_band_top_eV": {"+1": 1.21, "0": 1.45, "-1": 1.76, "-2": 3.21, "-3": 4.46}, "formation_energy_with_fermi_level_in_mid_gap_eV": 1.09, "growth_for_these_energies": {"favours_the_defect": "most", "chemical_potentials_from_elements_at_0_K_eV": {"Ni": -0.57, "Sb": -0.37}, "in_equilibrium_with": ["the phases into which the crystal would decompose, in its place", "solid Sb₂Se₃ from the Materials Project", "solid Ni₃Se₄ from the Materials Project", "solid NiSe₂ from the Materials Project"]}, "unpaired_electrons": {"+1": 0, "0": 1, "-1": 2}, "capture_of_a_carrier": {"charge_before": 0, "captures": "electron", "zero_phonon_line_eV": 1.03, "relaxation_energy_eV": 0.43, "mean_phonon_energy_meV": 16, "huang_rhys_factor": 26.9, "classical_barrier_to_nonradiative_capture_eV": 0.2, "emission_peak_if_radiative_eV": 0.59, "emission_width_at_300_K_eV": 0.36}}, "structure": {"cell": {"a": 11.902, "b": 4.065, "c": 11.578}, "sites": [["Bi", "4c", 0.0098, 0.25, 0.1671], ["Sb", "4c", 0.3517, 0.25, 0.9546], ["Se", "4c", 0.0543, 0.25, 0.6293], ["Se", "4c", 0.2105, 0.25, 0.3049], ["Se", "4c", 0.3728, 0.25, 0.5556]], "relaxed_in": "r²SCAN+rVV10", "starting_structure": "a calculated one from the Materials Project"}, "ground_state": {"method": "r²SCAN+rVV10", "program": "our DFT code", "energy_above_hull_meV_per_atom": 5, "magnetic_order": "none"}, "notes_on_the_results": {"notes": ["Aligned by the mean electrostatic potential, HSE06's valence-band top lies 0.18 eV below r²SCAN+rVV10's, and its conduction-band bottom 0.10 eV above r²SCAN+rVV10's, whose gap is 1.06 eV with the supercell's settings. These values leave out spin–orbit coupling, which narrows the ground state's gap by 0.29 eV. Unless it is said below, a deep level stays put while those edges move, so its depth changes by that edge's shift.", "At a charge of −1, with two unpaired electrons and 78% of the atoms' spin on one Ni, it has 5 Se at 2.44 to 2.64 Å, where Sb had 5 Se at 2.60 to 3.08 Å, and lies 0.4 Å off the site. At a charge of 0, with one unpaired electron and 73% of the atoms' spin on one Ni, it has 5 Se at 2.39 to 2.46 Å, where Sb had 5 Se at 2.60 to 3.08 Å, and lies 0.5 Å off the site. At a charge of +1, it has 5 Se at 2.31 to 2.45 Å, where Sb had 5 Se at 2.60 to 3.08 Å, and lies 0.5 Å off the site.", "At a charge of −3 it or the atoms near it can rearrange, but the best such structure that was found misses being stable by 0.04 eV where it comes nearest: it has 3 Se at 2.28 to 2.36 Å and 1 Bi at 2.77 Å, where Sb had 5 Se at 2.60 to 3.08 Å (of which 2 Se are now 4.03 to 4.11 Å away), and lies 1.5 Å off the site.", "These energies put the crystal 5 meV per atom above its competing phases of other formulas, which is within the functional's error, so it is taken as level with them, which narrows the chemical potentials' range or fixes them.", "At a charge of 0 the defect can capture an electron from the conduction-band bottom, which frees 1.03 eV. The atoms then move, by 4.9 amu^½ Å in mass-weighted distance, and give 0.43 eV to phonons, so the emission peaks at 0.59 eV. Of that relaxation, 0.09 eV is the correction for the cell's size, mostly for the ions' polarisation beyond it. The motion and its forces are only those within the cell. By the forces that set off that motion, the phonons' mean energy is 16 meV, and so the Huang–Rhys factor is 27. That makes the band 0.20 eV wide at half its height in the cold, and 0.36 eV at 300 K. The two states' parabolas cross 0.20 eV up, which is the classical barrier to capture without light. Any error in HSE06's gap passes into these energies. Stiff modes rule the phonons' mean energy, so the Huang–Rhys factor is a lower bound. This isn't the light of a transition within Ni's own d or f shells, which wasn't calculated. In our tests in GaN, this method's emission peaks were 0.15 to 0.9 eV too low.", "The charge 0 is stable by only 0.04 eV, which is within this method's error, so it may not be stable at all. Only the nearest neighbours are listed, so longer bonds may be left out."]}, "run_times": {"this_property": ["Our DFT code, r²SCAN single point (20 atoms, 20 k-points): 20 s on 4 vCPUs (Intel Xeon 6975P-C).", "Our DFT code, r²SCAN single point (20 atoms, 84 k-points): 15 s on 16 vCPUs (AMD EPYC).", "Our DFT code, r²SCAN single point with band energies, 3 runs (20 atoms, 20 k-points): from 13 s (bands at 22 k-points) to 21 s (bands at 54 k-points) on 16 vCPUs (AMD EPYC), summing to 50 s.", "Our DFT code, r²SCAN single point with band energies, 3 runs (20 atoms): from 18 s (20 k-points, bands at 10 k-points) to 28 s (32 k-points, bands at 4 k-points) on 4 vCPUs, summing to 72 s.", "Our DFT code, HSE06 single point with band energies (20 atoms, 32 k-points, bands at 3 k-points): 4.4 min on 32 vCPUs (AMD EPYC).", "Our DFT code, r²SCAN DFPT Γ-point phonons, permittivity and Born charges with their ground state (20 atoms, 40 k-points, further k-points of its own for the field's response): 49 min on 4 vCPUs (AMD EPYC 7R43).", "pydefect, finite-size charge corrections, 30 runs: 2 to 4 s each on 4 vCPUs (AMD EPYC), summing to 81 s.", "Its runs, timed or not, include those on the perfect crystal, and any on an element, but not those behind its hull of competing phases."]}}